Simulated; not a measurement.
{"formula": "Zn2GeO4", "space_group": "R-3", "property": "the band gap in the modified Becke–Johnson potential, a semilocal stand-in for a hybrid", "method": {"name": "the mBJ potential, starting from the crystal as relaxed in r²SCAN", "program": "VASP 6.6.1", "run_in": "mBJ", "in_general": "Tran and Blaha's potential (2009) is made for gaps. It is self-consistent on the ground state's structure and magnetic order, without spin–orbit coupling. In our tests against measured gaps, it erred by 0.2 eV without bias for 29 common s–p semiconductors, where r²SCAN was 0.55 too low. mBJ averaged 0.7 too low for wide-gap insulators, 0.4 for empty d shells and 1.3 for copper(I). Open d shells can be far off. VASP gives the potential and its levels, and our own scripts find the band edges.", "caveats": ["The authors of mBJ fitted its two parameters to the measured band gaps of 23 solids, and this crystal may have been among them."]}, "values": {"band_gap_in_mBJ_in_eV": 4.31, "excess_of_the_least_direct_gap_over_the_band_gap_in_mBJ_in_eV": 0}, "structure": {"cell": {"a": 14.249, "c": 9.516}, "sites": [["Zn", "18f", 0.0215, 0.2117, 0.0843], ["Zn", "18f", 0.0243, 0.2152, 0.4172], ["Ge", "18f", 0.0196, 0.2143, 0.7498], ["O", "18f", 0.0027, 0.3279, 0.7485], ["O", "18f", 0.0842, 0.2088, 0.9037], ["O", "18f", 0.0877, 0.2106, 0.5976], ["O", "18f", 0.1015, 0.2142, 0.2501]], "relaxed_in": "r²SCAN", "starting_structure": "a measured one from the Crystallography Open Database"}, "notes_on_the_results": {"notes": ["Band gap in mBJ, by VASP, on the structure that r²SCAN gave: 4.31 eV, direct, at Γ.", "The potential's strength c, which follows from the cell's mean of |∇ρ|/ρ, is 1.44. Becke and Johnson's own potential has c = 1.", "Band gap in r²SCAN itself, by our DFT code in the ground state: 2.73 eV, direct, at Γ."]}, "run_times": {"this_calculation": ["VASP, mBJ ground state and band-edge search (42 atoms, 3×3×3 k-mesh): 25 min on 16 vCPUs (AMD EPYC)."]}}